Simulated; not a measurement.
{"formula": "La3Ga5SnO14", "space_group": "P321", "property": "point defect", "of": {"defect": "O vacancy", "site": ["O", "6g", 0.0828, 0.2266, 0.7585]}, "method": {"name": "HSE06 supercell at one k-point, with the atoms held where r²SCAN left them after a search in PBEsol, and corrected for its size", "program": "VASP 6.6.1, with our DFT code for the band gap and the permittivities, and pydefect 0.10.1 for the correction", "known_error": "Seven anion vacancies' levels were 0.5 eV from measured ones on average."}, "notes": ["VASP then ran HSE06 on three of the defect's structures and on the perfect cell, with the atoms held. Those are the states that were stable in r²SCAN or might become so, and the hybrid hasn't tested any other charge. The valence-band top is the perfect cell's highest level, moved by r²SCAN's step from its k-point to the true top, and the gap of 5.2 eV is HSE06's by our DFT code. These values leave out spin–orbit coupling, which hardly changes the ground state's gap.", "The remaining notes are on the crystal's structure and ground state.", "The gap in r²SCAN is typically 20 to 30% too narrow, by our tests."], "caution": "Some of these results are doubtful; see the notes after them.", "values": {"host_band_gap_eV": 5.18, "stable_charges": [2, 0], "further_charges_may_be_stable": true, "transition_levels": [{"charges": "+2/0", "above_valence_band_eV": 3.09, "below_conduction_band_eV": 2.09}]}, "structure": {"cell": {"a": 8.281, "c": 5.167}, "sites": [["La", "3e", 0.4279, 0, 0], ["Ga", "2d", "1/3", "2/3", 0.4697], ["Ga", "3f", 0.7558, 0, 0.5], ["Sn", "1a", 0, 0, 0], ["O", "2d", "1/3", "2/3", 0.8191], ["O", "6g", 0.0828, 0.2266, 0.7585], ["O", "6g", 0.147, 0.6886, 0.3049]], "relaxed_in": "r²SCAN", "starting_structure": "a measured one from the Crystallography Open Database"}, "ground_state": {"method": "r²SCAN", "program": "our DFT code", "energy_above_hull_meV_per_atom": 0, "magnetic_order": "none"}, "notes_on_the_results": {"notes": ["By its imaginary polar vibration the perfect crystal would distort at 0 K, and these numbers are for the undistorted form.", "Charges from +2 to 0 were calculated, in a supercell of 69 atoms whose images lie 9.8 Å apart. There, at one mean-value k-point, away from Γ, VASP relaxed nine defect structures with PBEsol, and then, with r²SCAN, the best at each charge that the defect held. A relaxation stops, often at its first step in the second functional, once it is predicted to gain under 4 meV more in the first or 8 meV in the second, and that gain is counted. One that runs out of steps may have up to 50 meV left. The size correction (after Kumagai and Oba) uses a static permittivity taken as 19 to 112 by axis. In our DFT code's perturbation theory with r²SCAN a polar vibration is imaginary, at 20i cm⁻¹, so the crystal has no static permittivity of its own, and that vibration is taken as real and very soft. Of three sites it is on the one that is lowest at a charge of +2, by 0.09 and 0.15 eV in PBEsol. Its other charges were started only there, and on another site its levels may differ.", "As the Fermi level rises through the gap, the defect's charge goes from +2 to 0. (+2/0) lies 3.09 eV above the valence-band top and 2.09 eV below the conduction-band bottom. It takes more than one electron at once (negative U), and there the charge +1 lies 0.39 eV higher. No negative state was found to be stable in the gap.", "Counting from the valence-band top, the study from r²SCAN's energies, in the same gap, has (+2/0) at 3.01 eV.", "At a charge of +2, its nearest Ga (at first 1.84 Å away) moves about 0.25 Å outwards, and its nearest Sn (at first 2.06 Å away) moves about 0.25 Å outwards. At a charge of 0, its nearest Ga (at first 1.84 Å away) moves about 0.15 Å inwards, and its nearest Sn (at first 2.06 Å away) moves about 0.2 Å inwards.", "No run was made at a negative charge, since the search stops where PBEsol shows no level of the defect's own for more electrons, so such a state isn't ruled out.", "HSE06 often makes so wide a gap too narrow, by a few tenths of an eV or, in the widest, by over 2 eV, so levels may lie further from one edge or both than is given, and one just inside the true gap may be missed."]}, "run_times": {"this_property": ["Our DFT code, r²SCAN single point (23 atoms, 36 k-points): 14 s on 4 vCPUs (AMD EPYC).", "Our DFT code, HSE06 single point with band energies (23 atoms, 36 k-points, bands at 1 k-point): 1.8 min on 16 vCPUs (AMD EPYC).", "Our DFT code, r²SCAN single point with band energies (23 atoms, 72 k-points, bands at 4 k-points): 20 s on 4 vCPUs (AMD EPYC).", "Our DFT code, r²SCAN DFPT Γ-point phonons, permittivity and Born charges with their ground state (23 atoms, 36 k-points, further k-points of its own for the field's response): 80 s on 16 vCPUs (AMD EPYC).", "pydefect, finite-size charge corrections, 10 runs: 2 to 3 s each on 4 vCPUs, summing to 24 s.", "Its runs, timed or not, include those on the perfect crystal, and the semilocal search for the defect's structures."]}}